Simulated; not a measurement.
{"material": "amorphous SiO₂/largely crystalline HfO₂ with an oxide layer of 50% Cs and 50% Nb", "family": "dipole layers between amorphous silica and largely crystalline hafnia", "design": {"dopant": "Cs", "codopant": "Nb", "share": 50}, "added_cations_1e14_per_cm2": {"Cs": 3.63, "Nb": 3.63}, "method": "Learned potentials made this structure. NEP89 quenched the two films, and PET-MAD relaxed them, and then, with every mass set to 25 u, melted the middle of the stack at 5000 K, held it at 3200 K for 4.5 ps, cooled it to 1400 K in 9 ps and then to 100 K, and relaxed it. r²SCAN at 500 eV (PAW, Γ point, dipole correction) then relaxed it for up to 12 steps, towards 0.12 eV/Å. Atoms tagged 0 stayed where the potentials put them, and those tagged 2 moved as one body. The undoped stacks' and crystalline oxides' values were calculated beforehand in the DFT code, with the same PAW files. A threshold shift is the vacuum step of a blank, which is the same stack with a layer of HfO₂, less this stack's.", "check_against_measurements": "This method missed its check: for six elements, differences between mean shifts were 0.32 V off, where 0.25 was allowed and predicting no change gives 0.44. That supports a large change's direction, and not its size. The other quantities are unchecked. No measured shift was compared for Cs. No measured shift was compared for Nb.", "limits": "There is no silicon channel, gate metal or fixed charge, and the layer was put at the interface by hand. The potentials have no explicit long-range electrostatics. PET-MAD's energies favour large dipoles more than r²SCAN's do, so it probably exaggerates differences between layers. The slab's free faces can set its gap. The melt's height is fixed by an assumed volume for each oxide, which the added thickness mostly repeats.", "note": "This is one small glass. Its step scatters from glass to glass by 0.6 to 1.2 V, depending on the layer, so only the mean of many is a prediction. A state's shares are as the DFT code divides it among the atoms, and another division would give other shares.", "zero_of_the_shifts": "The blank only adds HfO₂ to HfO₂, which should shift nothing, yet its vacuum step lies 0.26 ± 0.05 V from that of the stack with no layer, for an unknown cause. So the zero of these shifts is unsure by about that much, and those from the blank were mostly more negative than the measured ones.", "threshold_shift_of_all_cells_V": {"mean": -1.12, "standard_error": 0.103, "cells": 126, "mean_from_the_stack_with_no_layer": -0.86}, "r2SCAN": {"vacuum_step_hafnia_less_silica_eV": -0.867, "slab_gap_eV": 3.023, "highest_filled_state_shares": {"Si": 0.05, "O": 0.93, "Hf": 0.0, "Nb": 0.0, "Cs": 0.02}, "lowest_empty_state_shares": {"Si": 0.0, "O": 0.35, "Hf": 0.11, "Nb": 0.54, "Cs": 0.0}, "threshold_shift_V": 0.471, "largest_force_left_eV_per_angstrom": 0.077, "dopants": {"Cs": {"effective_coordination_number": 6.66, "oxygen_bond_angstrom": 3.105, "share_of_its_oxygens_on_Si": 0.64, "share_of_its_oxygens_on_Hf": 0.36}, "Nb": {"effective_coordination_number": 4.5, "oxygen_bond_angstrom": 1.912, "share_of_its_oxygens_on_Si": 0.21, "share_of_its_oxygens_on_Hf": 0.74}}, "Si_O_Si_bridges": 45, "oxygens_on_one_Si": 7, "O_O_bonds": 0}, "structure_from_the_learned_potentials": {"cell_angstrom": [10.5, 10.5, 31.0], "elements": "Si O O Si Si Si Si O O Si Si O Si O O O O O O Si O O Si O O O O Si O Si O Si O O O O O O Si O O O Si O Si O Si Si O Si O Si Si O O Si O O O O O O O Si O Si O O O O O O O O O O Hf O O O O O O Hf Hf O Hf Hf Hf Hf O Hf O O Hf Hf Hf O O O O O O Hf Hf O O O O O O O Hf O O Hf O O O O O Hf O Hf O O O O O O O Hf O Hf O Hf Hf O O O Hf O Hf Hf O O O O Nb O Cs Cs O O O O Nb Cs O O Nb Nb Cs O", "tags": "11100111110010101000110110011010100010101011100001110010100110110111010111121121121111111211121121112122112111212211122121112212122112112111221111111111111111111111", "positions_angstrom": [[1.404, 9.02, 12.045], [4.205, 4.195, 10.719], [6.166, 5.11, 12.317], [3.596, 3.694, 6.588], [5.059, 10.08, 8.408], [7.746, 4.86, 12.061], [4.673, 4.552, 12.213], [10.259, 9.521, 12.135], [1.877, 9.82, 13.515], [2.141, 6.017, 12.425], [6.963, 6.134, 8.175], [6.933, 4.547, 8.466], [10.074, 9.106, 10.522], [4.485, 0.013, 5.197], [8.667, 0.511, 16.518], [4.47, 0.942, 7.711], [2.241, 10.15, 11.162], [0.477, 1.61, 7.855], [4.698, 9.013, 7.26], [1.615, 8.083, 7.046], [7.335, 5.324, 15.946], [10.219, 5.744, 9.321], [4.222, 6.594, 6.54], [0.066, 3.902, 11.352], [7.824, 3.69, 10.877], [10.227, 4.294, 7.197], [6.672, 10.283, 8.574], [3.53, 2.014, 13.075], [4.611, 3.251, 13.204], [5.058, 1.201, 6.194], [10.416, 2.553, 13.7], [3.952, 9.093, 5.796], [10.053, 0.004, 9.687], [4.401, 7.62, 5.26], [2.312, 8.982, 5.837], [0.42, 6.954, 6.974], [1.314, 4.954, 13.354], [8.428, 6.353, 7.472], [4.266, 3.061, 9.561], [5.656, 6.439, 7.283], [0.918, 8.232, 10.556], [4.059, 3.789, 8.135], [3.536, 0.439, 10.74], [3.292, 1.81, 9.9], [7.198, 3.259, 9.397], [4.502, 2.638, 5.744], [7.608, 0.792, 7.675], [0.862, 3.185, 7.672], [8.03, 2.126, 8.547], [7.552, 7.545, 10.813], [1.89, 7.569, 12.773], [0.733, 4.798, 10.169], [9.959, 5.845, 7.713], [2.048, 3.235, 6.571], [8.75, 8.355, 10.075], [10.395, 0.1, 8.108], [6.718, 6.942, 9.545], [1.39, 3.783, 9.098], [3.802, 5.15, 5.939], [4.433, 9.901, 9.866], [0.947, 1.619, 16.146], [8.996, 0.065, 7.246], [2.226, 2.681, 12.391], [8.675, 4.714, 15.186], [0.916, 9.347, 7.847], [0.792, 3.438, 12.775], [5.795, 2.505, 9.699], [6.812, 8.396, 11.894], [6.688, 1.162, 6.359], [1.879, 5.687, 10.872], [2.917, 7.122, 7.455], [8.346, 6.243, 11.523], [6.201, 8.697, 19.574], [3.735, 2.381, 21.706], [9.108, 5.281, 20.991], [6.628, 0.292, 25.803], [0.947, 6.227, 16.821], [3.131, 2.792, 19.097], [8.558, 6.068, 24.163], [1.07, 4.016, 21.282], [6.872, 3.637, 18.56], [9.822, 4.028, 23.421], [8.361, 4.577, 13.565], [6.636, 10.174, 21.018], [2.205, 8.435, 20.628], [6.394, 3.283, 21.145], [9.71, 0.435, 20.058], [4.983, 3.88, 19.664], [0.041, 2.478, 22.499], [5.155, 5.868, 24.672], [9.013, 7.617, 21.952], [5.446, 2.433, 22.868], [5.641, 7.253, 17.401], [3.468, 9.46, 24.631], [3.27, 0.934, 20.066], [10.246, 5.959, 22.701], [7.494, 7.646, 23.456], [1.095, 1.545, 20.562], [9.11, 2.286, 21.045], [0.054, 0.348, 18.223], [6.54, 4.87, 25.646], [0.464, 9.57, 21.001], [0.26, 7.569, 23.927], [5.388, 9.911, 24.612], [9.824, 9.243, 17.3], [6.203, 8.442, 21.996], [7.302, 2.735, 23.713], [5.967, 6.163, 22.855], [4.859, 4.791, 17.88], [3.31, 7.652, 22.17], [1.88, 2.531, 23.547], [0.787, 6.932, 20.778], [2.632, 0.603, 23.375], [5.953, 7.939, 24.783], [1.253, 4.744, 18.002], [5.098, 6.912, 21.064], [3.918, 5.038, 21.003], [6.273, 0.324, 22.995], [4.514, 4.155, 23.649], [5.328, 9.915, 17.265], [3.401, 6.6, 25.174], [2.824, 4.184, 22.504], [8.901, 3.278, 15.912], [9.471, 7.07, 19.852], [8.436, 9.326, 24.074], [9.78, 0.86, 23.518], [8.991, 8.93, 19.269], [8.792, 2.455, 25.752], [7.975, 8.573, 16.864], [1.728, 5.694, 23.14], [4.348, 1.346, 24.199], [1.191, 3.359, 19.433], [8.347, 5.912, 18.571], [8.07, 0.984, 24.633], [2.724, 7.052, 16.698], [10.035, 9.316, 22.856], [8.194, 4.111, 24.848], [5.207, 0.867, 20.21], [3.039, 10.202, 21.655], [7.629, 0.5, 19.172], [2.351, 7.727, 23.93], [1.346, 9.658, 23.679], [8.1, 3.792, 20.105], [3.879, 8.38, 17.689], [9.966, 5.658, 15.536], [8.536, 10.228, 21.558], [0.41, 9.298, 15.68], [3.69, 7.467, 19.57], [1.869, 0.044, 15.187], [3.724, 5.743, 12.776], [4.789, 8.486, 13.776], [8.12, 1.082, 12.462], [2.801, 9.738, 19.036], [3.217, 1.412, 14.53], [4.276, 0.902, 12.133], [3.043, 9.649, 16.204], [9.773, 1.916, 16.867], [8.713, 7.962, 14.036], [0.176, 7.495, 18.071], [6.148, 5.716, 19.884], [6.583, 5.652, 17.722], [6.916, 9.563, 18.074], [3.314, 3.956, 15.813], [9.815, 2.842, 18.648]]}, "structure_after_r2SCAN": {"cell_angstrom": [10.5, 10.5, 31.0], "elements": "Si O O Si Si Si Si O O Si Si O Si O O O O O O Si O O Si O O O O Si O Si O Si O O O O O O Si O O O Si O Si O Si Si O Si O Si Si O O Si O O O O O O O Si O Si O O O O O O O O O O Hf O O O O O O Hf Hf O Hf Hf Hf Hf O Hf O O Hf Hf Hf O O O O O O Hf Hf O O O O O O O Hf O O Hf O O O O O Hf O Hf O O O O O O O Hf O Hf O Hf Hf O O O Hf O Hf Hf O O O O Nb O Cs Cs O O O O Nb Cs O O Nb Nb Cs O", "tags": "11100111110010101000110110011010100010101011100001110010100110110111010111121121121111111211121121112122112111212211122121112212122112112111221111111111111111111111", "positions_angstrom": [[1.312, 9.012, 12.058], [4.123, 4.167, 10.724], [6.044, 5.159, 12.274], [3.596, 3.694, 6.588], [5.059, 10.08, 8.408], [7.626, 4.908, 12.044], [4.568, 4.552, 12.217], [10.186, 9.572, 12.134], [1.751, 9.811, 13.533], [2.014, 5.996, 12.449], [6.963, 6.134, 8.175], [6.933, 4.547, 8.466], [9.99, 9.142, 10.538], [4.485, 0.013, 5.197], [8.554, 0.678, 16.261], [4.47, 0.942, 7.711], [2.245, 10.077, 11.186], [0.477, 1.61, 7.855], [4.698, 9.013, 7.26], [1.615, 8.083, 7.046], [7.04, 5.432, 15.92], [10.174, 5.719, 9.327], [4.222, 6.594, 6.54], [0.0, 3.842, 11.33], [7.756, 3.718, 10.888], [10.227, 4.294, 7.197], [6.672, 10.283, 8.574], [3.46, 2.029, 13.075], [4.543, 3.262, 13.228], [5.058, 1.201, 6.194], [10.422, 2.444, 13.69], [3.952, 9.093, 5.796], [10.037, 0.02, 9.68], [4.401, 7.62, 5.26], [2.312, 8.982, 5.837], [0.42, 6.954, 6.974], [1.169, 4.921, 13.356], [8.428, 6.353, 7.472], [4.233, 3.044, 9.558], [5.656, 6.439, 7.283], [0.812, 8.235, 10.573], [4.059, 3.789, 8.135], [3.507, 0.417, 10.744], [3.262, 1.782, 9.89], [7.175, 3.257, 9.392], [4.502, 2.638, 5.744], [7.608, 0.792, 7.675], [0.862, 3.185, 7.672], [8.03, 2.126, 8.547], [7.442, 7.578, 10.813], [1.754, 7.547, 12.797], [0.679, 4.761, 10.169], [9.959, 5.845, 7.713], [2.048, 3.235, 6.571], [8.637, 8.434, 10.125], [10.395, 0.1, 8.108], [6.677, 6.95, 9.527], [1.39, 3.783, 9.098], [3.802, 5.15, 5.939], [4.43, 9.907, 9.868], [0.834, 1.74, 16.219], [8.996, 0.065, 7.246], [2.182, 2.705, 12.35], [8.42, 4.875, 15.185], [0.916, 9.347, 7.847], [0.727, 3.39, 12.752], [5.77, 2.507, 9.695], [6.629, 8.39, 11.871], [6.688, 1.162, 6.359], [1.788, 5.672, 10.895], [2.917, 7.122, 7.455], [8.25, 6.289, 11.529], [5.812, 8.728, 19.71], [3.304, 2.534, 21.717], [8.725, 5.476, 20.99], [6.214, 0.483, 25.79], [0.629, 6.406, 16.829], [2.738, 2.955, 19.096], [8.144, 6.26, 24.15], [0.67, 4.184, 21.27], [6.521, 3.815, 18.536], [9.408, 4.219, 23.408], [8.202, 4.634, 13.566], [6.216, 10.332, 21.025], [1.811, 8.604, 20.625], [5.95, 3.433, 21.13], [9.295, 0.627, 19.997], [4.565, 4.067, 19.641], [-0.377, 2.669, 22.476], [4.742, 6.06, 24.659], [8.588, 7.81, 21.934], [5.02, 2.627, 22.872], [5.388, 7.441, 17.49], [3.055, 9.651, 24.618], [2.866, 1.092, 20.056], [9.833, 6.148, 22.71], [7.081, 7.838, 23.444], [0.679, 1.707, 20.566], [8.689, 2.498, 21.013], [-0.315, 0.456, 18.199], [6.127, 5.061, 25.634], [0.028, 9.724, 20.962], [-0.153, 7.76, 23.914], [4.974, 10.102, 24.599], [9.48, 9.398, 17.217], [5.727, 8.666, 22.085], [6.888, 2.926, 23.7], [5.572, 6.337, 22.835], [4.501, 4.985, 17.868], [2.914, 7.837, 22.168], [1.466, 2.723, 23.534], [0.4, 7.104, 20.796], [2.219, 0.794, 23.362], [5.54, 8.13, 24.77], [0.852, 4.915, 18.006], [4.74, 7.101, 21.046], [3.521, 5.207, 20.982], [5.86, 0.515, 22.982], [4.1, 4.346, 23.636], [4.954, 10.027, 17.397], [2.988, 6.791, 25.162], [2.405, 4.373, 22.488], [8.757, 3.462, 15.887], [9.11, 7.254, 19.852], [8.023, 9.517, 24.061], [9.367, 1.051, 23.505], [8.574, 9.057, 19.188], [8.379, 2.647, 25.739], [7.614, 8.789, 16.752], [1.315, 5.886, 23.127], [3.935, 1.537, 24.186], [0.796, 3.516, 19.425], [7.991, 6.083, 18.558], [7.657, 1.175, 24.62], [2.423, 7.169, 16.71], [9.622, 9.52, 22.838], [7.781, 4.302, 24.835], [4.794, 1.015, 20.209], [2.611, 10.374, 21.643], [7.192, 0.552, 19.097], [1.938, 7.918, 23.917], [0.933, 9.85, 23.666], [7.638, 4.019, 20.151], [3.522, 8.509, 17.723], [9.663, 5.886, 15.514], [8.126, 10.429, 21.508], [0.175, 9.401, 15.671], [3.288, 7.609, 19.586], [1.64, 0.144, 15.151], [3.593, 5.714, 12.803], [4.614, 8.511, 13.8], [8.048, 1.18, 12.59], [2.405, 9.884, 19.03], [3.077, 1.442, 14.516], [4.218, 0.916, 12.144], [2.773, 9.766, 16.21], [9.603, 2.045, 16.792], [8.496, 8.117, 13.979], [-0.159, 7.664, 18.076], [5.813, 5.832, 19.921], [6.272, 5.763, 17.702], [6.535, 9.519, 18.12], [2.989, 4.007, 15.792], [9.505, 2.894, 18.613]]}, "run_times": ["melt and quench of 2 cells with the learned potential PET-MAD, 64 runs (164 atoms): 2,175 to 7,073 s each on 4 vCPUs (AMD EPYC, Intel Xeon).", "r²SCAN relaxation, 127 runs (164 atoms): 113 to 1,420 s each on 16 vCPUs (AMD EPYC, Intel Xeon).", "HSE06 single point, 4 runs (164 atoms): 481 to 994 s each on 16 vCPUs (AMD EPYC, Intel Xeon)."]}